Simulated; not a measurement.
{"formula": "Hg4CdTe5", "space_group": "P3m1", "property": "surface energy and work function", "of": {"face": "(1 1 -2 0)", "termination": "Hg4CdTe5, with Hg4CdTe5 at 2.30 Å beneath it as cut"}, "method": {"name": "r²SCAN+rVV10 on a slab", "program": "dft", "known_error": "In our r²SCAN tests, work functions were 0.2 eV too low on average and up to 0.7 (37 faces of 16 crystals), and five elements' mean surface energies within 21% of measurement; compounds' are untested."}, "notes": ["The surface stress is rough: in our test on one face of a metal, it went from 0.8 to 1.9 N/m with the mesh and the thickness.", "The cut breaks 5.3 Hg–Te (2.82 to 2.83 Å) and 1.3 Cd–Te (2.82 Å) bonds per nm², for the two new faces together.", "The slab is bare and stoichiometric. A learned potential (PET-OMat) chose its cut and starting positions, from which r²SCAN+rVV10 relaxed it. A reconstruction may have been missed, and no other thickness was tried.", "The values leave out spin–orbit coupling."], "caution": "Some of these results are doubtful; see the notes after them.", "values": {"surface_energy_J_per_m2": 0.25, "work_function_eV": null, "tensile_surface_stress_averaged_over_directions_N_per_m": 0.2, "outer_atoms_move_out_from_slab_middle_A": {"Hg": -0.6, "Cd": -0.61, "Te": 0.19}}, "structure": {"cell": {"a": 4.606, "c": 37.833}, "sites": [["Hg", "1a", 0, 0, 0], ["Hg", "1a", 0, 0, 0.1999], ["Hg", "1a", 0, 0, 0.3996], ["Hg", "1a", 0, 0, 0.5996], ["Hg", "1a", 0, 0, 0.7998], ["Hg", "1b", "1/3", "2/3", 0.4995], ["Hg", "1b", "1/3", "2/3", 0.6997], ["Hg", "1b", "1/3", "2/3", 0.8999], ["Cd", "1b", "1/3", "2/3", 0.0997], ["Cd", "1b", "1/3", "2/3", 0.2994], ["Te", "1a", 0, 0, 0.0749], ["Te", "1a", 0, 0, 0.2747], ["Te", "1a", 0, 0, 0.4744], ["Te", "1a", 0, 0, 0.6745], ["Te", "1a", 0, 0, 0.8746], ["Te", "1b", "1/3", "2/3", 0.1745], ["Te", "1b", "1/3", "2/3", 0.3743], ["Te", "1b", "1/3", "2/3", 0.5744], ["Te", "1b", "1/3", "2/3", 0.7745], ["Te", "1b", "1/3", "2/3", 0.9747]], "relaxed_in": "r²SCAN+rVV10", "starting_structure": "a calculated one from the Alexandria database", "slab": {"atoms": 100, "thickness_A": 11.5, "surface_cell": {"a": 7.98, "b": 37.83, "gamma": 90.0}}}, "ground_state": {"method": "r²SCAN+rVV10", "program": "dft", "energy_above_hull_meV_per_atom": 8, "magnetic_order": "none"}, "notes_on_the_results": {"notes": ["The crystal has next to no gap, but the slab has one of 1.01 eV, and its Fermi level is taken at the middle of that. So its levels are unreliable, and aren't given as values.", "The atoms of so soft a crystal can stay where the learned potential left them, with forces under the limit, so the outer atoms' moves are unsure.", "The remaining notes are on the crystal's structure and ground state.", "The ground state's bands, in r²SCAN+rVV10, touch or overlap only slightly, and that functional can close a real gap."]}, "run_times": {"this_property": ["The learned potential PET-OMat, first guess at the structure, which DFT may not use (20 atoms): 11 s on 4 vCPUs (AMD EPYC).", "The learned potential PET-OMat, screening and relaxations of candidate slabs, 3 runs (at most 112 atoms): from 54 s (1 face) to 3.9 min (15 faces) on 16 vCPUs, summing to 6.2 min.", "r²SCAN+rVV10 relaxation in a fixed cell (100 atoms, 5 k-points, cell with vacuum, 6 steps): 14 s on one H100 GPU.", "r²SCAN+rVV10 single point, 2 runs: 3.3 min (20 atoms, 406 k-points) and 10 min (100 atoms, 14 k-points, cell with vacuum) on 16 vCPUs (AMD EPYC).", "r²SCAN+rVV10 single point (20 atoms, 408 k-points): 10 s on one H100 GPU.", "r²SCAN+rVV10 single point with band energies, 2 runs (cell with vacuum): 6.4 min (60 atoms, 24 k-points, bands at 13 k-points) and 14 min (100 atoms, 14 k-points, bands at 11 k-points) on 16 vCPUs (AMD EPYC).", "r²SCAN+rVV10 relaxation in a fixed cell (60 atoms, 8 k-points, cell with vacuum, 5 steps): 9 s on one H100 GPU.", "r²SCAN+rVV10 relaxation in a fixed cell, 2 runs (60 atoms, 8 k-points, cell with vacuum): 5.5 min (7 steps) and 8.2 min (11 steps) on 16 vCPUs (AMD EPYC).", "r²SCAN+rVV10 single point, 4 runs: from 2.8 min to 5.6 min (both of those: 60 atoms, 24 k-points, cell with vacuum) on 16 vCPUs, summing to 16 min.", "Together these used 19 vCPU-hours and 33 s of an H100.", "These runs were for 4 cuts of its faces together."]}}